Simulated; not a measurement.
{"formula": "YZnPO", "space_group": "R-3m", "property": "point defect", "of": {"defect": "Mg on Y's site"}, "method": {"name": "HSE06 supercell at one k-point, with the atoms held where r²SCAN left them after a search in PBEsol, and corrected for its size", "program": "VASP 6.6.1, with our DFT code for the band gap and the permittivities, and pydefect 0.10.1 for the correction", "known_error": "Only two deep acceptors' levels were checked, which were 0.06 and 0.13 eV deeper than measured."}, "notes": ["Charges from +1 to −1 were calculated, in a supercell of 56 atoms whose images lie 10.3 Å apart. There, at one mean-value k-point, away from Γ, VASP relaxed eight defect structures with PBEsol, and then, with r²SCAN, the best at each charge that the defect held. A relaxation stops, often at its first step in the second functional, once it is predicted to gain under 4 meV more in the first or 8 meV in the second, and that gain is counted. One that runs out of steps may have up to 50 meV left. The size correction (after Kumagai and Oba) uses a static permittivity of 16 to 21 by axis.", "Only the nearest neighbours are listed, so longer bonds may be left out.", "A shallow level's depth isn't the hybrid's own, since the model takes its mass and permittivity from the study in r²SCAN.", "The remaining notes are on the crystal's structure and ground state.", "The gap in r²SCAN is typically 20 to 30% too narrow, by our tests."], "caution": "Some of these results are doubtful; see the notes after them.", "values": {"host_band_gap_eV": 2.04, "stable_charges": [0, -1], "transition_levels": [{"charges": "0/-1", "above_valence_band_eV": 0.02, "below_conduction_band_eV": 2.02, "kind": "shallow acceptor"}]}, "structure": {"cell": {"a": 3.875, "c": 30.299}, "sites": [["Y", "6c", 0, 0, 0.1203], ["Zn", "6c", 0, 0, 0.3037], ["P", "6c", 0, 0, 0.3877], ["O", "6c", 0, 0, 0.1945]], "relaxed_in": "r²SCAN", "starting_structure": "a calculated one from the Materials Project"}, "ground_state": {"method": "r²SCAN", "program": "our DFT code", "energy_above_hull_meV_per_atom": 0, "magnetic_order": "none"}, "notes_on_the_results": {"notes": ["VASP then ran HSE06 on two of the defect's structures and on the perfect cell, with the atoms held. Those are the states that were stable in r²SCAN or might become so, and the hybrid hasn't tested any other charge. The valence-band top is the perfect cell's highest level, moved by r²SCAN's step from its k-point to the true top, and the gap of 2.0 eV is HSE06's by our DFT code.", "As the Fermi level rises through the gap, the defect's charge goes from 0 to −1. (0/−1) is shallow: no deeper state of its hole was found, and a hydrogen-like model with a calculated band mass of 0.53 free-electron masses binds it by roughly 0.023 eV. No positive state was found to be stable in the gap.", "Counting from the valence-band top, the study from r²SCAN's energies, in the same gap, has (0/−1) shallow, about 0.023 eV from the valence-band top by a hydrogen-like model.", "At a charge of −1, it has 4 O at 2.04 to 2.23 Å and 3 P at 3.17 Å, where Y had 4 O at 2.25 to 2.31 Å and 3 P at 3.00 Å, and lies 0.3 Å off the site.", "In HSE06 some of the charge is in a band at a charge of 0, so that state is left out.", "These further numbers aren't settled. A state at a charge of 0 isn't counted, since some of the charge is in a band. If it is counted, then by HSE06's own states, at 0 and −1, (0/−1) lies 0.06 eV above the valence-band top. The energy of so spread a hole depends on the cell. At its one k-point, the perfect crystal's highest filled level lies 0.24 eV below the valence-band top, and the hole gains up to 0.14 eV by exchange with itself.", "The remaining notes are on the crystal's structure and ground state.", "Learned potentials relaxed some other structures of this formula and put them higher, and DFT didn't calculate them, so one may still be lower."]}, "run_times": {"this_property": ["Our DFT code, r²SCAN single point (8 atoms, 100 k-points): 6 s on 4 vCPUs (AMD EPYC).", "Our DFT code, HSE06 single point with band energies (8 atoms, 100 k-points, bands at 2 k-points): 32 s on 16 vCPUs (AMD EPYC).", "Our DFT code, r²SCAN single point with band energies (8 atoms, 169 k-points, bands at 4 k-points): 7 s on 4 vCPUs (AMD EPYC).", "Our DFT code, r²SCAN DFPT Γ-point phonons, permittivity and Born charges with their ground state (8 atoms, 121 k-points, further k-points of its own for the field's response): 25 s on 16 vCPUs (AMD EPYC).", "pydefect, finite-size charge corrections, 8 runs: 2 to 3 s each on 4 vCPUs (AMD EPYC), summing to 22 s.", "Its runs, timed or not, include those on the perfect crystal, and the semilocal search for the defect's structures."]}}